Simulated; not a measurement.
{"material": "amorphous SiO₂/largely crystalline HfO₂ with an oxide layer of 75% Sr and 25% In", "family": "dipole layers between amorphous silica and largely crystalline hafnia", "design": {"dopant": "Sr", "codopant": "In", "share": 25}, "added_cations_1e14_per_cm2": {"In": 1.81, "Sr": 5.44}, "method": "Learned potentials made this structure. NEP89 quenched the two films, and PET-MAD relaxed them, and then, with every mass set to 25 u, melted the middle of the stack at 5000 K, held it at 3200 K for 4.5 ps, cooled it to 1400 K in 9 ps and then to 100 K, and relaxed it. r²SCAN at 500 eV (PAW, Γ point, dipole correction) then relaxed it for up to 12 steps, towards 0.12 eV/Å. Atoms tagged 0 stayed where the potentials put them, and those tagged 2 moved as one body. The undoped stacks' and crystalline oxides' values were calculated beforehand in the DFT code, with the same PAW files. A threshold shift is the vacuum step of a blank, which is the same stack with a layer of HfO₂, less this stack's.", "check_against_measurements": "This method missed its check: for six elements, differences between mean shifts were 0.32 V off, where 0.25 was allowed and predicting no change gives 0.44. That supports a large change's direction, and not its size. The other quantities are unchecked. No measured shift was compared for In. Measured with Sr alone, in other stacks: the most negative of five caps of unknown dose (Kirsch et al., Applied Physics Letters, 2008), whose shifts were 0.25 to 0.6 V in size (Sivasubramani et al., VLSI Symposium 2007).", "limits": "There is no silicon channel, gate metal or fixed charge, and the layer was put at the interface by hand. The potentials have no explicit long-range electrostatics. PET-MAD's energies favour large dipoles more than r²SCAN's do, so it probably exaggerates differences between layers. The slab's free faces can set its gap. The melt's height is fixed by an assumed volume for each oxide, which the added thickness mostly repeats.", "note": "This is one small glass. Its step scatters from glass to glass by 0.6 to 1.2 V, depending on the layer, so only the mean of many is a prediction. A state's shares are as the DFT code divides it among the atoms, and another division would give other shares.", "zero_of_the_shifts": "The blank only adds HfO₂ to HfO₂, which should shift nothing, yet its vacuum step lies 0.26 ± 0.05 V from that of the stack with no layer, for an unknown cause. So the zero of these shifts is unsure by about that much, and those from the blank were mostly more negative than the measured ones.", "threshold_shift_of_all_cells_V": {"mean": -1.067, "standard_error": 0.08, "cells": 127, "mean_from_the_stack_with_no_layer": -0.805}, "r2SCAN": {"vacuum_step_hafnia_less_silica_eV": -0.159, "slab_gap_eV": 4.063, "highest_filled_state_shares": {"Si": 0.0, "O": 0.95, "Hf": 0.04, "Sr": 0.0, "In": 0.0}, "lowest_empty_state_shares": {"Si": 0.07, "O": 0.57, "Hf": 0.12, "Sr": 0.05, "In": 0.19}, "threshold_shift_V": -1.089, "largest_force_left_eV_per_angstrom": 0.097, "dopants": {"In": {"effective_coordination_number": 5.37, "oxygen_bond_angstrom": 2.182, "share_of_its_oxygens_on_Si": 0.33, "share_of_its_oxygens_on_Hf": 0.75}, "Sr": {"effective_coordination_number": 5.58, "oxygen_bond_angstrom": 2.571, "share_of_its_oxygens_on_Si": 0.52, "share_of_its_oxygens_on_Hf": 0.55}}, "Si_O_Si_bridges": 42, "oxygens_on_one_Si": 12, "O_O_bonds": 0}, "structure_from_the_learned_potentials": {"cell_angstrom": [10.5, 10.5, 29.0], "elements": "Si O O O O O O Si O Si O O Si O Si Si O O O O O O O Si O Si Si Si O Si O O Si O Si O O O Si Si O O O O O O Si Si O O O O O O Si Si O O O O O Si Si O O O O Si O Si O Si Hf O O Hf O O Hf Hf Hf O O Hf O O Hf O O O O O O Hf Hf O O Hf O O O O O O O O Hf O O Hf O O Hf Hf O O Hf O O O O O O Hf O Hf O O O Hf O O O Hf Hf Hf Hf O O O O O Hf Hf Sr O Sr O In O O Sr Sr Sr O In O O O O Sr", "tags": "11101010101011101001100101010110001111101001011000011100110100110100000121111222111222112121221211121112111222122122121122212111121221212121222211111111111111111", "positions_angstrom": [[7.778, 3.085, 11.934], [2.33, 0.006, 11.64], [1.188, 3.611, 12.045], [4.388, 4.452, 6.198], [3.313, 7.394, 11.385], [7.135, 4.186, 6.131], [3.906, 1.919, 12.674], [8.097, 5.47, 6.506], [7.24, 1.455, 12.119], [2.338, 1.19, 5.942], [6.502, 1.395, 9.874], [5.652, 2.505, 7.575], [5.141, 6.205, 9.015], [7.39, 9.486, 10.781], [0.178, 2.707, 13.036], [0.326, 8.301, 8.567], [9.547, 8.629, 11.988], [5.387, 7.601, 8.175], [7.51, 8.94, 7.109], [7.146, 7.125, 14.849], [3.509, 6.247, 8.93], [2.685, 3.723, 7.91], [7.8, 0.941, 7.699], [0.827, 4.18, 10.545], [9.202, 10.196, 5.553], [6.545, 0.349, 11.118], [0.176, 9.542, 5.885], [2.518, 6.856, 10.07], [9.549, 5.746, 5.805], [3.573, 0.933, 11.339], [8.117, 6.732, 10.374], [5.148, 8.707, 5.914], [6.307, 1.23, 8.347], [0.181, 9.492, 7.499], [4.142, 1.999, 14.29], [4.314, 5.526, 12.967], [9.516, 8.651, 9.434], [5.492, 6.278, 10.595], [8.427, 5.222, 9.767], [5.132, 10.328, 6.17], [7.321, 3.778, 13.283], [1.743, 5.409, 5.97], [5.978, 4.854, 8.412], [9.922, 4.846, 10.223], [0.517, 6.892, 7.777], [3.288, 1.764, 9.863], [4.71, 6.716, 11.978], [0.481, 6.482, 6.203], [0.49, 7.967, 5.417], [2.345, 2.781, 5.484], [3.814, 0.568, 5.624], [5.61, 7.834, 12.782], [1.601, 8.139, 9.586], [9.379, 2.719, 11.99], [2.765, 4.144, 6.34], [6.256, 7.944, 6.845], [7.578, 4.018, 10.562], [1.765, 5.498, 10.532], [8.501, 5.274, 8.082], [4.969, 0.048, 11.321], [6.557, 0.323, 5.507], [7.849, 10.387, 6.438], [5.902, 8.075, 14.379], [0.428, 1.144, 13.216], [1.267, 0.123, 5.312], [0.982, 2.867, 9.546], [5.297, 0.058, 7.796], [2.272, 2.344, 8.655], [1.971, 1.234, 7.526], [5.749, 4.013, 7.021], [7.004, 6.656, 6.226], [8.595, 8.274, 10.78], [9.82, 2.184, 23.252], [1.861, 0.467, 20.046], [6.825, 3.607, 19.781], [9.717, 4.461, 17.744], [8.259, 0.619, 16.973], [3.422, 3.933, 23.679], [1.979, 7.432, 22.157], [4.57, 5.681, 23.245], [5.311, 0.211, 16.378], [7.266, 0.412, 19.966], [6.214, 9.093, 17.508], [9.818, 5.683, 23.261], [5.82, 5.682, 21.66], [5.862, 0.431, 23.626], [0.892, 2.248, 19.46], [0.71, 0.529, 16.019], [8.67, 7.435, 23.688], [2.058, 7.515, 20.089], [8.673, 0.44, 23.687], [9.91, 0.819, 18.971], [8.671, 3.932, 23.682], [4.568, 9.179, 23.251], [10.025, 10.238, 17.34], [0.569, 9.177, 21.676], [1.446, 7.482, 15.068], [2.615, 5.693, 19.341], [0.752, 3.081, 17.54], [0.613, 3.935, 23.625], [4.436, 4.681, 19.254], [5.882, 1.657, 17.871], [1.921, 3.928, 20.077], [3.097, 9.18, 21.863], [7.079, 7.508, 20.044], [5.989, 6.214, 17.441], [0.823, 7.201, 16.858], [8.349, 2.185, 21.863], [0.613, 0.434, 23.625], [7.235, 7.434, 22.154], [8.225, 3.291, 17.085], [3.421, 7.432, 23.678], [9.82, 9.183, 23.262], [4.536, 7.642, 17.173], [8.348, 9.186, 21.876], [3.094, 5.682, 21.862], [8.058, 1.938, 18.652], [0.576, 2.182, 21.67], [3.099, 2.128, 18.26], [9.442, 8.28, 17.289], [0.568, 5.686, 21.674], [3.1, 2.181, 21.869], [5.862, 3.938, 23.626], [4.729, 2.232, 19.359], [3.422, 0.43, 23.682], [6.075, 9.306, 19.547], [8.304, 5.759, 18.58], [2.854, 6.551, 17.451], [5.632, 1.98, 14.972], [7.236, 0.435, 22.159], [4.445, 7.965, 19.27], [8.347, 5.685, 21.872], [5.861, 7.428, 23.621], [6.343, 5.54, 19.385], [7.233, 3.935, 22.154], [2.812, 9.371, 19.223], [4.568, 2.182, 23.258], [1.176, 8.959, 18.04], [5.822, 2.188, 21.675], [9.819, 5.888, 16.268], [0.612, 7.434, 23.635], [5.823, 9.178, 21.668], [1.984, 3.931, 22.153], [1.985, 0.431, 22.155], [8.318, 2.1, 14.977], [4.502, 0.179, 19.706], [1.747, 9.732, 14.016], [6.018, 9.639, 14.817], [7.951, 6.959, 16.742], [0.092, 3.484, 14.418], [3.272, 3.271, 14.914], [10.5, 0.206, 11.056], [5.788, 4.827, 14.717], [9.847, 7.423, 19.889], [3.511, 0.72, 15.158], [2.077, 2.104, 16.311], [3.74, 9.603, 17.252], [9.55, 3.237, 19.434], [0.69, 5.823, 18.519], [4.611, 7.454, 15.187], [1.992, 5.285, 13.866]]}, "structure_after_r2SCAN": {"cell_angstrom": [10.5, 10.5, 29.0], "elements": "Si O O O O O O Si O Si O O Si O Si Si O O O O O O O Si O Si Si Si O Si O O Si O Si O O O Si Si O O O O O O Si Si O O O O O O Si Si O O O O O Si Si O O O O Si O Si O Si Hf O O Hf O O Hf Hf Hf O O Hf O O Hf O O O O O O Hf Hf O O Hf O O O O O O O O Hf O O Hf O O Hf Hf O O Hf O O O O O O Hf O Hf O O O Hf O O O Hf Hf Hf Hf O O O O O Hf Hf Sr O Sr O In O O Sr Sr Sr O In O O O O Sr", "tags": "11101010101011101001100101010110001111101001011000011100110100110100000121111222111222112121221211121112111222122122121122212111121221212121222211111111111111111", "positions_angstrom": [[7.695, 3.064, 11.856], [2.243, -0.124, 11.354], [1.059, 3.738, 11.992], [4.388, 4.452, 6.198], [3.139, 7.171, 11.342], [7.135, 4.186, 6.131], [3.617, 1.924, 12.469], [8.097, 5.47, 6.506], [7.175, 1.406, 12.101], [2.338, 1.19, 5.942], [6.507, 1.378, 9.87], [5.652, 2.505, 7.575], [5.105, 6.191, 8.966], [7.343, 9.46, 10.751], [0.108, 2.712, 12.908], [0.326, 8.301, 8.567], [9.54, 8.704, 11.949], [5.387, 7.601, 8.175], [7.51, 8.94, 7.109], [6.416, 7.082, 14.68], [3.489, 6.266, 8.791], [2.685, 3.723, 7.91], [7.8, 0.941, 7.699], [0.741, 4.156, 10.451], [9.202, 10.196, 5.553], [6.475, 0.305, 11.096], [0.176, 9.542, 5.885], [2.457, 6.784, 9.933], [9.549, 5.746, 5.805], [3.466, 0.864, 11.212], [8.076, 6.738, 10.384], [5.148, 8.707, 5.914], [6.307, 1.23, 8.347], [0.181, 9.492, 7.499], [3.688, 2.001, 14.093], [4.307, 5.477, 12.961], [9.495, 8.62, 9.41], [5.405, 6.176, 10.54], [8.355, 5.229, 9.756], [5.132, 10.328, 6.17], [7.229, 3.716, 13.207], [1.743, 5.409, 5.97], [5.978, 4.854, 8.412], [9.829, 4.811, 10.206], [0.517, 6.892, 7.777], [3.309, 1.763, 9.779], [4.598, 6.615, 11.894], [0.481, 6.482, 6.203], [0.49, 7.967, 5.417], [2.345, 2.781, 5.484], [3.814, 0.568, 5.624], [5.353, 7.917, 12.494], [1.604, 8.134, 9.55], [9.293, 2.672, 11.897], [2.765, 4.144, 6.34], [6.256, 7.944, 6.845], [7.495, 4.006, 10.5], [1.697, 5.402, 10.212], [8.501, 5.274, 8.082], [4.899, 0.04, 11.256], [6.557, 0.323, 5.507], [7.849, 10.387, 6.438], [5.384, 8.178, 14.094], [0.555, 1.197, 12.954], [1.267, 0.123, 5.312], [0.934, 2.798, 9.521], [5.297, 0.058, 7.796], [2.272, 2.344, 8.655], [1.971, 1.234, 7.526], [5.749, 4.013, 7.021], [7.004, 6.656, 6.226], [8.573, 8.287, 10.769], [8.921, 2.094, 22.782], [0.976, 0.366, 19.58], [6.002, 3.538, 19.377], [8.869, 4.384, 17.259], [7.332, 0.441, 16.638], [2.523, 3.843, 23.208], [1.08, 7.342, 21.687], [3.671, 5.591, 22.775], [4.8, 0.149, 16.037], [6.399, 0.304, 19.516], [5.54, 8.842, 17.109], [8.919, 5.593, 22.79], [4.921, 5.592, 21.19], [4.963, 0.341, 23.156], [0.071, 2.184, 18.981], [-0.231, 0.522, 15.578], [7.771, 7.344, 23.217], [1.175, 7.436, 19.6], [7.774, 0.35, 23.217], [9.056, 0.782, 18.547], [7.772, 3.842, 23.212], [3.669, 9.089, 22.78], [9.208, 10.161, 16.976], [-0.33, 9.087, 21.205], [0.8, 7.369, 14.714], [1.777, 5.61, 18.881], [-0.094, 3.023, 17.103], [-0.286, 3.845, 23.155], [3.573, 4.514, 18.83], [5.048, 1.614, 17.532], [1.057, 3.863, 19.624], [2.198, 9.09, 21.393], [6.202, 7.411, 19.582], [5.07, 6.073, 17.014], [0.001, 7.106, 16.438], [7.45, 2.094, 21.393], [-0.286, 0.343, 23.155], [6.336, 7.344, 21.683], [7.4, 3.165, 16.591], [2.522, 7.341, 23.207], [8.921, 9.093, 22.792], [3.694, 7.566, 16.714], [7.449, 9.096, 21.406], [2.195, 5.592, 21.392], [7.204, 1.892, 18.276], [-0.323, 2.092, 21.199], [2.183, 2.03, 17.853], [8.686, 8.208, 17.103], [-0.331, 5.596, 21.203], [2.201, 2.09, 21.398], [4.963, 3.848, 23.155], [3.804, 2.158, 18.961], [2.523, 0.34, 23.211], [5.193, 9.208, 19.124], [7.418, 5.637, 18.162], [2.059, 6.393, 16.959], [5.186, 1.916, 14.734], [6.337, 0.344, 21.689], [3.582, 7.832, 18.803], [7.448, 5.595, 21.402], [4.962, 7.338, 23.151], [5.452, 5.434, 18.959], [6.334, 3.845, 21.683], [1.987, 9.321, 18.764], [3.669, 2.092, 22.788], [0.482, 8.953, 17.437], [4.923, 2.098, 21.205], [8.932, 5.894, 15.88], [-0.287, 7.344, 23.165], [4.924, 9.088, 21.198], [1.085, 3.841, 21.682], [1.086, 0.34, 21.684], [7.792, 1.689, 14.614], [3.636, 0.095, 19.326], [1.4, 9.534, 13.79], [5.708, 9.722, 14.464], [7.058, 7.082, 16.6], [-0.001, 3.372, 14.354], [2.857, 3.276, 14.684], [10.455, 0.289, 10.843], [5.676, 4.556, 14.769], [8.967, 7.203, 19.51], [3.005, 0.711, 14.882], [1.235, 2.142, 15.773], [3.119, 9.56, 16.9], [8.696, 3.199, 18.968], [-0.13, 5.722, 18.058], [3.883, 7.87, 14.72], [1.948, 5.415, 13.738]]}, "run_times": ["melt and quench of 2 cells with the learned potential PET-MAD, 64 runs (161 atoms): 3,834 to 8,552 s each on 4 vCPUs (AMD EPYC).", "r²SCAN relaxation, 128 runs (161 atoms): 103 to 1,333 s each on 16 vCPUs (AMD EPYC, Intel Xeon).", "HSE06 single point, 4 runs (161 atoms): 414 to 574 s each on 16 vCPUs (AMD EPYC)."]}